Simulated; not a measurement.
{"formula": "Ni4CBi2", "space_group": "I4/mmm", "property": "optical response and colour of a metal", "method": {"name": "r²SCAN", "program": "dft", "known_error": "In our tests on 21 metals, its reflectance near 633 nm missed the measured one by 4 percentage points in the median, but by 19 to 28 in copper, TiN and AuAl₂, and in an earlier test by 38 in VN."}, "notes": ["The spectrum is that of independent particles, without local fields or spin–orbit coupling. The free electrons' damping isn't calculated, but taken as 0.1 eV. The transitions between bands are smeared by 0.1 eV, and their lifetimes, which would smooth peaks and dips, are left out.", "A reflectance is a flat surface's at normal incidence, and the colour is that of its mirror reflection in daylight. They and ε are means over polarisations. The film is free-standing and has that mean ε, and the sunlight is AM1.5G. The sphere is far smaller than the wavelength, and a value for a range is a mean over photon energy. The dip is the lowest clear local minimum from 390 to 750 nm, and its place is only rough.", "The lowest plasmon is taken as the first energy at which ε₁ rises through zero with an ε₂ under 2, or under 5 if that zero is sharp. The strongest peak of energy loss can lie far higher. Over 8 eV ε₁ often grazes zero, so the plasmon can be many eV wide, and another zero could have counted. Its energy hasn't been tested against measurement."], "values": {"unscreened_plasma_energy_of_free_electrons_eV": 4.8, "least_unscreened_plasma_energy_over_polarisations_eV": 4.38, "polarisation_of_plasmon_and_onset": "across c", "lowest_plasmon_eV": 16.98, "interband_onset_eV": null, "reflectance_percent": {"450 nm": 59, "550 nm": 58, "633 nm": 58, "650 nm": 58}, "permittivity_at_633_nm": {"ε1": 0.84, "ε2": 26}, "dip_in_reflectance": {"wavelength_nm": 410, "reflectance_percent": 47}, "interband_ε2": {"0.5 eV": 64, "0.75 eV": 44, "1 eV": 36, "1.25 eV": 28, "1.5 eV": 28, "2 eV": 26, "3 eV": 13, "5 eV": 7.6}, "colour_CIELAB": {"L*": 81, "a*": -2, "b*": 1, "C*": 2}, "sunlight_absorbed_by_an_opaque_piece_percent": 39, "daylight_through_a_10_nm_film_percent": 17, "width_of_hyperbolic_range_eV": 0.0, "absorption_of_a_small_sphere_in_water_um2_per_um3": {"400 to 700 nm": 14, "700 to 1350 nm": 4.7}, "mean_interband_ε2_from_800_to_2500_nm": 38}, "structure": {"cell": {"a": 3.843, "c": 14.139}, "sites": [["Ni", "4c", 0, 0.5, 0], ["Ni", "4e", 0, 0, 0.1283], ["C", "2a", 0, 0, 0], ["Bi", "4e", 0, 0, 0.3345]], "relaxed_in": "r²SCAN", "starting_structure": "a calculated one from the Alexandria database"}, "ground_state": {"method": "r²SCAN", "program": "dft", "energy_above_hull_meV_per_atom": 135, "magnetic_order": "none"}, "notes_on_the_results": {"notes": ["The free electrons' plasma energy is 4.80 eV (5.0 across c and 4.4 along c). The plasmon is given for light polarised across c, where the crystal conducts best. That polarisation's ε₁ first rises through zero at 1.41 eV, but with an ε₂ of 25 that is too damped to count as a plasmon. The lowest zero that is sharp, or has little loss, is the plasmon at 16.98 eV.", "Up to 8 eV, the mean ε₂ of the transitions between bands has a local peak of 18 at 3.4 eV. For light polarised across c, the ε₂ of the transitions between bands is already over 1 at 0.3 eV, the lowest energy that is looked at, so no onset is given. A clear window, in which it stays under 1 just above the plasmon, is looked for only where the plasmon lies under 5 eV.", "At 633 nm, by axis, ε is 2.3 + 29i across c and −2.1 + 20i along c. Depending on the polarisation, it reflects 58% across c and 56% along c, a contrast of 2 points.", "Between 0.5 and 5 eV, a small sphere of it in water absorbs with its most prominent peak at 2.92 eV, where its cross-section for each volume is 24 μm² per μm³ and ε is −1.8 + 13i for the polarisation that absorbs most. By 5 eV that cross-section has risen further, to 67. The sphere's plasmon needs ε₁ near −3.5 and a small ε₂.", "From 1.48 eV to 2.04 eV, ε₁ is negative for one polarisation and positive for another, and that is the widest of several such stretches. But to count as hyperbolic it has to be larger in size than ε₂ in both, and no such range is 0.05 eV wide. Within that stretch it comes nearest at 1.80 eV, where ε is 4.5 + 27i across c and −7.4 + 23i along c."]}, "run_times": {"this_property": ["r²SCAN single point with independent-particle optics (7 atoms, 576 k-points, 107 bands, k·p interpolation between the k-points): 1.7 min on 4 vCPUs (Intel Xeon)."]}}